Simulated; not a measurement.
{"formula": "La2NiPt3Sb4", "space_group": "P-4m2", "property": "band gap", "method": {"name": "HSE06, without phonons or spin–orbit coupling, but for the values that name the coupling", "program": "dft", "known_error": "In our tests HSE06 closed several narrow gaps, of up to 0.3 eV, and an optical one of 0.75 eV. A zero can also be false where the real crystal has a lower symmetry."}, "values": {"band_gap_eV": 0.0, "band_gap_with_spin_orbit_eV": 0.0}, "structure": {"cell": {"a": 4.633, "c": 10.477}, "sites": [["La", "2g", 0, 0.5, 0.235], ["Ni", "1a", 0, 0, 0], ["Pt", "1b", 0.5, 0.5, 0], ["Pt", "2g", 0, 0.5, 0.6279], ["Sb", "1c", 0.5, 0.5, 0.5], ["Sb", "1d", 0, 0, 0.5], ["Sb", "2g", 0, 0.5, 0.8779]], "relaxed_in": "r²SCAN", "starting_structure": "a calculated one from the Alexandria database"}, "ground_state": {"method": "r²SCAN", "program": "dft", "energy_above_hull_meV_per_atom": 54, "band_gap_eV": 0.0, "band_gap_with_spin_orbit_eV": 0.0, "magnetic_order": "none"}, "notes_on_the_results": {"notes": ["When HSE06 is made self-consistent with spin–orbit coupling, there is still no gap."]}, "run_times": {"this_property": ["HSE06 single point with band energies (10 atoms, 64 k-points, bands at 3 k-points): 34 s on 16 vCPUs (AMD EPYC).", "r²SCAN+SOC single point with band energies (10 atoms, 128 k-points, with a search for the band edges over many further k-points): 55 s on 16 vCPUs (AMD EPYC).", "HSE06+SOC single point with band energies (10 atoms, 64 k-points, bands at 2 k-points): 3.0 min on 32 vCPUs (AMD EPYC).", "Together these used 2.0 vCPU-hours."]}}